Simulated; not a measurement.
{"formula": "NaLiTeF6", "space_group": "P4_2nm", "property": "effective masses", "method": {"name": "r²SCAN without spin–orbit coupling or phonons, as the bare bands' conductivity masses, averaged over each edge's carriers at 300 K", "program": "The DFT code and BoltzTraP2 26.3.1"}, "notes": ["A carrier's mass is the harmonic mean over directions.", "The distance to the next band is the least at one k-point, among the states within 0.1 eV of the edge.", "Spin–orbit coupling on its heavy atoms can change the masses markedly.", "Values are capped at 50 mₑ. A heavier mass is only rough, and the interpolation's noise can make it far too light.", "Coordinates of k are in the reciprocal axes of the conventional cell.", "The remaining notes are on the crystal's structure and ground state.", "The gap of a halide in r²SCAN is typically 25 to 35% too narrow, by our tests.", "With spin–orbit coupling a gap in r²SCAN is usually too narrow, so it needn't be nearer the real one than the gap without."], "caution": "Some of these results are doubtful; see the notes after them.", "values": {"electron_mass_mₑ": 5.7, "electron_masses_by_direction_mₑ": {"in the ab plane": 3.8, "along c": "over 50"}, "electron_density_of_states_mass_mₑ": 13, "effective_density_of_conduction_states_at_300_K_per_cm3": 1.2e+21, "conduction_bottom_at": "R", "distance_to_the_next_conduction_band_eV": 0.0, "hole_mass_mₑ": 6.2, "hole_masses_by_direction_mₑ": {"in the ab plane": 4.3, "along c": 44}, "hole_density_of_states_mass_mₑ": 23, "effective_density_of_valence_states_at_300_K_per_cm3": 2.9e+21, "valence_top_at": "near k = (0.27, 0.26, 0.03)", "distance_to_the_next_valence_band_eV": 0.0}, "structure": {"cell": {"a": 4.959, "c": 9.853}, "sites": [["Na", "2a", 0, 0, 0], ["Li", "2a", 0, 0, 0.3278], ["Te", "2a", 0, 0, 0.6639], ["F", "4c", 0.1845, 0.1845, 0.4966], ["F", "4c", 0.2039, 0.2039, 0.8167], ["F", "4c", 0.2031, 0.2031, 0.1767]], "relaxed_in": "r²SCAN", "starting_structure": "a calculated one from the Alexandria database"}, "ground_state": {"method": "r²SCAN", "program": "dft", "energy_above_hull_meV_per_atom": 104, "magnetic_order": "none"}, "notes_on_the_results": {"notes": ["Electrons, whose edge lies at R: 3.81 mₑ in the ab plane and 180 along c, with a harmonic mean of 5.66. Their density-of-states mass, with all bands and valleys, is 13.1 mₑ. Two bands meet at the edge, to within 5 meV.", "The valence band comes within 0.02 eV of its top at R too."], "on_the_method": {"known_error": "We have no test on bands as narrow as its electrons' and holes', whose masses depend strongly on the functional, and whose real carriers often hop as small polarons."}}, "run_times": {"this_property": ["r²SCAN single point with band energies, 3 runs (18 atoms, 75 k-points): from 9 s (bands at 2 k-points) to 22 s (bands at 32 k-points) on 4 vCPUs, summing to 43 s.", "r²SCAN single point with band energies, 4 runs (18 atoms, 75 k-points): from 17 s (bands at 199 k-points) to 44 s (bands at 320 k-points) on 16 vCPUs (Intel Xeon), summing to 2.0 min.", "BoltzTraP2, band interpolation and Boltzmann transport (18 atoms, 5 bands, 406 irreducible k-points): 14 s on 4 vCPUs (AMD EPYC).", "Together these used 36 vCPU-minutes."]}}